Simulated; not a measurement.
{"formula": "CoPS3", "space_group": "C2/m", "property": "sound speeds, the Debye temperature, and rough estimates of the thermal conductivity", "method": {"name": "Christoffel's equation for sound, starting from the crystal as relaxed in r²SCAN", "program": "dft", "run_in": "r²SCAN", "by_quantity": ["Debye temperature, longitudinal speed of sound, transverse speed of sound: r²SCAN, from the elastic constants"], "in_general": "The elastic constants, from strained cells in the ground state's own method, give the speeds and the Debye temperature. Cahill's model gives the conductivity of a glass, and Slack's formula a rough one for the crystal, with no scattering calculated and the anharmonicity guessed from Poisson's ratio. In our test on 51 measured crystals, with r²SCAN's elastic constants, Slack's was typically off by a factor of 2.6, either way. The ground state's own program gives the stresses. Our own scripts fit the elastic constants to them, and apply the published formulas.", "caveats": ["r²SCAN has no long-range dispersion forces, so any speed that rests on contacts between neutral layers, chains or molecules is unsure."]}, "notes": ["r²SCAN has no long-range dispersion forces, so any speed that rests on contacts between neutral layers, chains or molecules is unsure."], "values": {"longitudinal_sound_speed_of_a_polycrystal_in_km/s": 4.09, "shear_sound_speed_of_a_polycrystal_in_km/s": 2.39, "Debye_mean_of_the_sound_speeds_in_km/s": 2.03, "highest_sound_speed_in_any_direction_in_km/s": 6.56, "lowest_sound_speed_in_any_direction_in_km/s": 1.16, "acoustic_impedance_of_a_polycrystal_in_MRayl": 12.7, "Debye_temperature_from_the_elastic_constants_in_K": 223, "least_lattice_thermal_conductivity_at_300_K_by_Cahill's_model_in_W/(m_K)": 0.63, "lattice_thermal_conductivity_at_300_K_by_Slack's_formula_in_W/(m_K)": 1.2}, "structure": {"cell": {"a": 5.899, "b": 10.254, "c": 6.868, "beta": 106.94}, "sites": [["Co", "4g", 0, 0.1686, 0], ["P", "4i", 0.4437, 0, 0.8346], ["S", "4i", 0.242, 0, 0.2325], ["S", "8j", 0.2525, 0.1682, 0.7663]], "relaxed_in": "r²SCAN", "starting_structure": "a calculated one from the Materials Project"}, "notes_on_the_results": {"notes": ["Sound, from the elastic constants by the DFT code's r²SCAN: in a polycrystal 4.09 km/s lengthwise and 2.39 in shear, from a bulk modulus of 28.3 GPa, a shear modulus of 17.8 GPa and a density of 3.11 g/cm³. Its acoustic impedance is 12.7 MRayl.", "The three waves' speeds in km/s are 6.43, 3.79 and 1.29 along a; 6.56, 3.79 and 1.16 along b; 2.42, 2.11 and 1.62 along c. Over all directions they range from 1.16 to 6.56.", "Debye temperature: 223 K, from a mean speed of 2.03 km/s, which is over the single crystal's directions and weights the slowest waves most.", "Cahill's model gives 0.63 W/(m K) at 300 K for the conductivity that its lattice would have as a glass, which is roughly the least that it could have.", "Slack's formula gives 1.2 W/(m K) at 300 K, for 10 atoms in the primitive cell and a Grüneisen parameter of 1.46, which is only guessed from Poisson's ratio, 0.24. No scattering of phonons was calculated."]}, "run_times": {"this_calculation": ["r²SCAN relaxation in a fixed cell for the elastic constants, 9 runs (20 atoms, 147 k-points, spin-polarised): from 32 s (1 step) to 3.7 min (5 steps) on 16 vCPUs, summing to 16 min.", "r²SCAN single point for the elastic constants (20 atoms, 147 k-points, spin-polarised): 25 s on 16 vCPUs (Intel Xeon).", "Together these used 4.4 vCPU-hours."]}}